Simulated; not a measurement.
{"formula": "Hf3BN2", "space_group": "Immm", "property": "relaxed structure and formation energy", "method": {"name": "r²SCAN", "program": "dft", "known_error": "On compounds other than oxides and halides in our tests, it missed measured formation enthalpies by 0.06 eV per atom and volumes by 1.6% on average. Its competing phases and elements may have used any of our builds. Put on one zero, their energies agreed within 0.13 meV per atom in nine of ten, but about one magnetic run in fifty ended in another state."}, "notes": ["A learned potential took the relaxation's first steps, and DFT finished it. No distortion of lower symmetry was looked for, except any that an order of spins or orbitals brings, so the crystal may be unstable against one.", "The values with spin–orbit coupling rest on a further run, with no atom moved. All the others leave it out.", "The hull is built from a list of measured and predicted phases of these elements, in the same method. Most of those were relaxed by a learned potential and then loosely by DFT, which in a few left the potential's cell as it was.", "In our tests the cohesive energies of 22 transition metals missed by 0.4 eV per atom on average, and a compound carries its elements' errors in proportion.", "The states at the Fermi level are averaged over about 0.1 eV.", "A label such as Hf1 counts that element's sites, in the structure's order.", "The formation energy is relative to hcp Hf, α-rhombohedral B and N₂ molecules.", "Our list of phases has no other structure of this formula, so none was compared."], "structure": {"cell": {"a": 3.274, "b": 4.604, "c": 9.823}, "sites": [["Hf", "2a", 0, 0, 0], ["Hf", "4i", 0, 0, 0.3318], ["B", "2d", 0.5, 0, 0.5], ["N", "4j", 0.5, 0, 0.1652]], "relaxed_in": "r²SCAN", "before_relaxation": {"source": "a calculated one from the Alexandria database", "space_group": "Immm", "cell": {"a": 3.282, "b": 4.627, "c": 9.831}, "sites": [["Hf", "2a", 0, 0, 0], ["Hf", "4i", 0, 0, 0.3306], ["B", "2d", 0.5, 0, 0.5], ["N", "4j", 0.5, 0, 0.1652]]}}, "values": {"formation_energy_eV_per_atom": -1.57, "energy_above_hull_meV_per_atom": 10, "cohesive_energy_eV_per_atom": 7.38, "band_gap_eV": 0.0, "states_at_fermi_level_per_eV_per_atom": 0.21, "unenhanced_sommerfeld_coefficient_mJ_per_K2_per_mol_of_atoms": 0.49, "density_g_per_cm3": 12.88, "volume_Å3_per_atom": 12.34, "magnetic_order": "none", "formation_energy_with_spin_orbit_eV_per_atom": -1.567, "band_gap_with_spin_orbit_eV": 0.0, "states_at_fermi_level_with_spin_orbit_per_eV_per_atom": 0.21, "dimensions_of_bonding": 3, "is_polar": false, "nearest_neighbours_Å": {"Hf–B": 2.3, "Hf–N": 2.3}, "neighbours": {"Hf1": "2 B at 2.30 Å, 4 N at 2.31 Å and 12 Hf (2 at 3.26 and 10 at 3.27 Å) [HfB₂N₄ octahedron]", "Hf2": "4 N (2 at 2.30 and 2 at 2.31 Å), 2 B at 2.33 Å and 12 Hf at 3.25 to 3.31 Å [HfN₄B₂ octahedron]", "B": "6 Hf (2 at 2.30 and 4 at 2.33 Å)", "N": "6 Hf (2 at 2.30 and 4 at 2.31 Å)"}, "lowest_mixture_of_other_formulas": [{"formula": "Hf4BN3", "space_group": "Pm-3m", "share_of_atoms": 0.667, "formation_energy_eV_per_atom": -1.666, "structure_is_from": "Alexandria"}, {"formula": "Hf3N2", "space_group": "R-3m", "share_of_atoms": 0.208, "formation_energy_eV_per_atom": -1.608, "structure_is_from": "the Materials Project"}, {"formula": "HfB2", "space_group": "P6/mmm", "share_of_atoms": 0.125, "formation_energy_eV_per_atom": -1.07, "structure_is_from": "the Materials Project"}], "energy_above_that_mixture_meV_per_atom": 10}, "notes_on_the_results": {"notes": ["Through its 4 N, Hf1 shares edges with 4 Hf, and corners with 12 Hf (Hf–N–Hf 91 to 180°). Through its 4 N, Hf2 shares edges with 5 Hf, and corners with 10 Hf (Hf–N–Hf 90 to 180°). That count leaves out B.", "The relaxed crystal is itself among the listed phases, one from Alexandria.", "No lower state came from starting with parallel spins."]}, "run_times": {"relaxation_and_ground_state": ["The learned potential PET-MAD, first guess at the structure, which DFT may not use (6 atoms): 13 s on 4 vCPUs (Intel Xeon).", "r²SCAN single point, 5 runs (6 atoms): from 9 s (128 k-points, spin-polarised) to 27 s (1,125 k-points) on 4 vCPUs, summing to 71 s.", "r²SCAN relaxation (6 atoms, 480 k-points, 5 steps): 8 s on 4 vCPUs (AMD EPYC).", "r²SCAN relaxation (6 atoms, 1,125 k-points, 4 steps): 7 s on 16 vCPUs (AMD EPYC).", "r²SCAN single point with band energies (6 atoms, 576 k-points, bands at 438 k-points): 7 s on 16 vCPUs (AMD EPYC).", "r²SCAN single point with density of states (6 atoms, 243 k-points, 1,944-point k-mesh for the density of states): 9 s on 4 vCPUs (AMD EPYC).", "r²SCAN+SOC single point with density of states (6 atoms, 243 k-points, 1,944-point k-mesh for the density of states): 16 s on 16 vCPUs (AMD EPYC).", "Together these used 15 vCPU-minutes."]}}